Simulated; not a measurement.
{"formula": "Y3Pt5", "space_group": "Cmmm", "property": "optical response and colour of a metal", "method": {"name": "r²SCAN", "program": "dft", "known_error": "In our tests on 21 metals, its reflectance near 633 nm missed the measured one by 4 percentage points in the median, but by 19 to 28 in copper, TiN and AuAl₂, and in an earlier test by 38 in VN."}, "notes": ["The spectrum is that of independent particles, without local fields or spin–orbit coupling. The free electrons' damping isn't calculated, but taken as 0.1 eV. The transitions between bands are smeared by 0.1 eV, and their lifetimes, which would smooth peaks and dips, are left out.", "A reflectance is a flat surface's at normal incidence, and the colour is that of its mirror reflection in daylight. They and ε are means over polarisations. The film is free-standing and has that mean ε, and the sunlight is AM1.5G. The sphere is far smaller than the wavelength, and a value for a range is a mean over photon energy.", "The lowest plasmon is taken as the first energy at which ε₁ rises through zero with an ε₂ under 2, or under 5 if that zero is sharp. The strongest peak of energy loss can lie far higher. Over 8 eV ε₁ often grazes zero, so the plasmon can be many eV wide, and another zero could have counted. Its energy hasn't been tested against measurement."], "values": {"unscreened_plasma_energy_of_free_electrons_eV": 4.27, "least_unscreened_plasma_energy_over_polarisations_eV": 3.94, "polarisation_of_plasmon_and_onset": "along c", "lowest_plasmon_eV": 12.53, "interband_onset_eV": null, "reflectance_percent": {"450 nm": 48, "550 nm": 54, "633 nm": 60, "650 nm": 62}, "permittivity_at_633_nm": {"ε1": -5.8, "ε2": 19}, "interband_ε2": {"0.5 eV": 55, "0.75 eV": 46, "1 eV": 38, "1.25 eV": 31, "1.5 eV": 28, "2 eV": 18, "3 eV": 11, "5 eV": 8.7}, "plasmonic_quality_−ε1/ε2_at_633_nm": 0.31, "colour_CIELAB": {"L*": 79, "a*": 1, "b*": 7, "C*": 7}, "sunlight_absorbed_by_an_opaque_piece_percent": 41, "daylight_through_a_10_nm_film_percent": 26, "width_of_hyperbolic_range_eV": 0.0, "absorption_of_a_small_sphere_in_water_um2_per_um3": {"400 to 700 nm": 18, "700 to 1350 nm": 4.6}, "mean_interband_ε2_from_800_to_2500_nm": 38}, "structure": {"cell": {"a": 7.258, "b": 8.922, "c": 4.801}, "sites": [["Y", "2a", 0, 0, 0], ["Y", "4j", 0, 0.2946, 0.5], ["Pt", "2b", 0.5, 0, 0], ["Pt", "4e", 0.25, 0.25, 0], ["Pt", "4h", 0.2028, 0, 0.5]], "relaxed_in": "r²SCAN", "starting_structure": "a calculated one from the Alexandria database"}, "ground_state": {"method": "r²SCAN", "program": "dft", "energy_above_hull_meV_per_atom": 107, "magnetic_order": "none"}, "notes_on_the_results": {"notes": ["The free electrons' plasma energy is 4.27 eV (3.9 along a, 4.3 along b and 4.5 along c). The plasmon is given for light polarised along c, where the crystal conducts best. That polarisation's ε₁ first rises through zero at 2.81 eV, but with an ε₂ of 10 that is too damped to count as a plasmon. The lowest zero that is sharp, or has little loss, is the plasmon at 12.53 eV.", "Up to 8 eV, the mean ε₂ of the transitions between bands has a local peak of 54 at 0.5 eV. For light polarised along c, the ε₂ of the transitions between bands is already over 1 at 0.3 eV, the lowest energy that is looked at, so no onset is given. A clear window, in which it stays under 1 just above the plasmon, is looked for only where the plasmon lies under 5 eV.", "At 633 nm, depending on the polarisation, it reflects 59% along a, 58% along b and 62% along c, a contrast of 4 points.", "The absorption of a small sphere of it in water has no strong, clear peak between 0.5 and 5 eV, but rises to 46 μm² per μm³ by 5 eV. The sphere's plasmon needs ε₁ near −3.5 and a small ε₂.", "From 2.82 eV to 3.70 eV, ε₁ is negative for one polarisation and positive for another, and that is the widest of several such stretches. But to count as hyperbolic it has to be larger in size than ε₂ in both, and no such range is 0.05 eV wide. Within that stretch it comes nearest at 3.32 eV, where ε is 2.5 + 11i along a, −1.7 + 10i along b and −0.31 + 10i along c.", "The remaining notes are on the crystal's structure and ground state.", "Another structure of this formula, one from Alexandria in space group Cmcm, lies 98 meV per atom below the crystal."]}, "run_times": {"this_property": ["r²SCAN single point with independent-particle optics (8 atoms, 360 k-points, 180-point k-mesh for the optics, 150 bands, k·p interpolation between the k-points): 2.7 min on 4 vCPUs (Intel Xeon)."]}}